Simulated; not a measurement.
{"formula": "Ce2NSBr2", "space_group": "Pmc2_1", "property": "refractive index and optical absorption", "method": {"name": "r²SCAN+rVV10 by independent particles, moved to HSE06's gap, without excitons, local fields, phonons or spin–orbit coupling", "program": "dft"}, "notes": ["The remaining notes are on the crystal's structure and ground state.", "r²SCAN leaves the 4f electron of trivalent Ce at the Fermi level, which can make an insulator a metal. A partly filled 4f shell has several states in r²SCAN, and a calculation can end in one that is up to 0.1 eV per atom above the lowest.", "Beside the open 4f shell of trivalent Ce, Eu or Yb, the gap in r²SCAN+rVV10 usually opens at the 4f levels, and was 4 to 8 times too narrow in our tests on five oxides.", "r²SCAN+rVV10 can choose the wrong magnetic order, or give one to a crystal that really has none."], "caution": "Some of these results are doubtful; see the notes after them.", "values": {"refractive_index_at_589_nm": null, "onset_of_direct_absorption_at_1_per_μm_eV": null}, "structure": {"cell": {"a": 3.967, "b": 10.654, "c": 7.211}, "sites": [["Ce", "2a", 0, 0.0735, 0], ["Ce", "2b", 0.5, 0.2274, 0.4011], ["N", "2a", 0, 0.1369, 0.3363], ["S", "2b", 0.5, 0.0625, 0.6959], ["Br", "2a", 0, 0.3995, 0.5678], ["Br", "2b", 0.5, 0.2961, 0.0134]], "relaxed_in": "r²SCAN+rVV10", "starting_structure": "a calculated one from the Alexandria database"}, "ground_state": {"method": "r²SCAN+rVV10", "program": "dft", "energy_above_hull_meV_per_atom": 112, "magnetic_order": "antiferromagnetic"}, "notes_on_the_results": {"notes": ["The unshifted direct gap is under 0.15 eV. The dipoles grow as one over that gap, and a shift doesn't shrink them, so the absorption near the edge can be far too high. So none of the figures in these notes is given as a value.", "Optical spectrum by independent particles, in the DFT code with r²SCAN+rVV10, without excitons, local fields, phonons or spin–orbit coupling. Every transition is moved up by 1.88 eV, which makes the least direct gap 1.97 eV, as in HSE06. That is also its band gap.", "The transition across r²SCAN+rVV10's least direct gap is forbidden or nearly so: its Kane energy 2|p|²/m is under 0.01 eV. No transition at that point up to 3.0 eV higher has a mean Kane energy of 1 eV. But absorption is strong just above that gap, from transitions at other k-points, so this one doesn't describe the edge, which is given no Kane energy.", "Averaged over polarisations, absorption reaches 1 per μm (10⁴ cm⁻¹) at 1.97 eV, which is at the band gap of 1.97 eV, and 10 per μm at 1.97 eV. At 589 nm (2.10 eV) it is 56 per μm.", "Up to 9 eV, the mean ε₂, smoothed by 0.1 eV, has peaks of 1.0 at 2.6 eV and 5.1 at 4.0 eV.", "With the ions held, the mean permittivity is 5.99 in the static limit, for a long-wave index of 2.45 and a birefringence of 0.158. At 589 nm the mean refractive index is 0.22 (0.16 along a, 0.28 along b and 0.20 along c), with a birefringence of 0.070. That photon's energy lies above the direct gap, so the index there is the real part of a complex one, and can change fast with the wavelength. The mean index doesn't rise from 656 nm to 486, where it is 3.59 and 2.16, so it has no Abbe number.", "Sunlight (AM1.5G) offers 15.2 mA/cm² above the band gap of 1.97 eV, of which a film 500 nm thick on a mirror, with no reflection at its front, absorbs 11.7. With only the radiative loss of a perfect absorber with that gap, the film's efficiency would be 17.9%.", "The shift exceeds the gap that it corrects, so the strength of the absorption near the edge is uncertain. In a magnet one shift for all transitions is crude, and those within an ion's own shell, which colour many such crystals, are missing. Its magnetic order, with its orbitals, has less symmetry than the given structure, and so adds to any difference between polarisations. Domains, or warmth, would average that part out. Local fields would lower the index and the absorption most for light polarised perpendicular to its layers. r²SCAN+rVV10 misplaces the f levels of Ce, so the transitions from or to them are unreliable.", "The order of its spins splits polarisations that the given structure makes alike, so the spread of the onsets is unsure, and the birefringence may owe something to that order."], "on_the_method": {"known_error": "Our tests don't cover a spectrum that fails its checks."}}, "run_times": {"this_property": ["HSE06 single point with band energies (24 atoms, 12 k-points, bands at 6 k-points, spin-polarised): 3.2 h on 16 vCPUs (Intel Xeon).", "HSE06 single point with band energies (24 atoms, 12 k-points, bands at 6 k-points, spin-polarised): 10 min on 32 vCPUs (Intel Xeon).", "PBEsol+U single point, 2 runs (24 atoms, 6 k-points, spin-polarised): 2.4 min each on 4 vCPUs (Intel Xeon).", "PBEsol+U search for the lowest filling of the orbitals (24 atoms, 6 k-points, spin-polarised, light settings): 7.8 min on 4 vCPUs (Intel Xeon).", "r²SCAN+rVV10 single point with independent-particle optics, with its SCF unconverged, 4 runs (24 atoms, 160 k-points, spin-polarised): from 14 min (1 k-point for the optics, 127 empty bands) to 49 min (207 empty bands) on 16 vCPUs (Intel Xeon), summing to 1.9 h.", "r²SCAN+rVV10 single point with independent-particle optics, 2 runs (24 atoms, 160 k-points, spin-polarised): 37 min (1 k-point for the optics, 127 empty bands) and 89 min (207 empty bands, k·p interpolation between the k-points) on 32 vCPUs (Intel Xeon).", "Together these used 156 vCPU-hours."]}}